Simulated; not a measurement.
{"series": "Loss of OSiMe3 from Si(OSiMe3)Z3 as a radical, in the gas", "what_changes": "the ligand Z, which stays", "about": "These values are gathered from the members' own records, and the series may have further members that aren't given here. A pair of members is compared in the methods that have both. The methods disagree on it if two put it in opposite orders, each by more than any stated margin, and it's otherwise too close to tell if one is within that margin. Signs are counted likewise. A percentage is null where the mean size is within the margin. Agreement between methods doesn't show that they're right.", "quantities": [{"quantity": "the reaction's enthalpy at 298 K, in kJ/mol", "methods_and_checks": ["Single points, in Gaussian bases, on PBE0-D3(BJ) structures, with shared vibrational and spin–orbit terms. CCSD(T) is in a triple-zeta basis, with MP2's correction to quadruple zeta. A member may never have been made. The check that follows covers only the members that are marked as within it. On 36 measured main-group bond enthalpies (nearly all to H, halogens or alkyls, and none of them to Ga or In), ωB97M-V is off by a mean of 10 kJ/mol (3.1%), and passes the marks that were set beforehand."], "members": [{"member": "SiH3(OSiMe3) (Z = H)", "ωB97M-V": 535.4, "PBE0-D3(BJ)": 508.5, "r²SCAN-D4": 500.9, "ωB97M(2)": 538.1, "CCSD(T)": 539.4}, {"member": "SiF3(OSiMe3) (Z = F)", "ωB97M-V": 610.3, "PBE0-D3(BJ)": 582.2, "r²SCAN-D4": 576.4, "ωB97M(2)": 608.5, "CCSD(T)": 617.8}, {"member": "SiCl3(OSiMe3) (Z = Cl)", "ωB97M-V": 573.5, "PBE0-D3(BJ)": 543.9, "r²SCAN-D4": 535.7, "ωB97M(2)": 576.9, "CCSD(T)": 579.5}, {"member": "Si(NMe2)3(OSiMe3) (Z = NMe2, dimethylamido)", "ωB97M-V": 594.3, "PBE0-D3(BJ)": 560.5, "r²SCAN-D4": 550.2, "ωB97M(2)": 591.0, "CCSD(T)": 595.0}, {"member": "Si(OMe)3(OSiMe3) (Z = OMe, methoxo)", "ωB97M-V": 605.3, "PBE0-D3(BJ)": 573.3, "r²SCAN-D4": 565.2, "ωB97M(2)": 602.8, "CCSD(T)": 609.1}, {"member": "Si(OSiMe3)4 (Z = OSiMe3, trimethylsiloxo)", "ωB97M-V": 613.8, "PBE0-D3(BJ)": 583.9, "r²SCAN-D4": 573.6, "ωB97M(2)": 609.2}], "agreement": {"margin": 4.0, "all methods": {"on_each_member's_sign": {"agree": 6, "disagree": 0}, "on_each_pair's_order": {"agree": 14, "disagree": 0, "too_close_to_tell": 1}}, "PBE0-D3(BJ) against ωB97M-V": {"on_each_member's_sign": {"agree": 6, "disagree": 0}, "on_each_pair's_order": {"agree": 14, "disagree": 0, "too_close_to_tell": 1}, "mean_difference": -30.0, "mean_absolute_difference_as_percent_of_the_mean_size": 5.1, "mean_absolute_difference_in_changes_between_members_as_percent_of_their_mean_size": 9.1}, "r²SCAN-D4 against ωB97M-V": {"on_each_member's_sign": {"agree": 6, "disagree": 0}, "on_each_pair's_order": {"agree": 14, "disagree": 0, "too_close_to_tell": 1}, "mean_difference": -38.4, "mean_absolute_difference_as_percent_of_the_mean_size": 6.5, "mean_absolute_difference_in_changes_between_members_as_percent_of_their_mean_size": 13.7}, "ωB97M(2) against ωB97M-V": {"on_each_member's_sign": {"agree": 6, "disagree": 0}, "on_each_pair's_order": {"agree": 14, "disagree": 0, "too_close_to_tell": 1}, "mean_difference": -1.02, "mean_absolute_difference_as_percent_of_the_mean_size": 0.5, "mean_absolute_difference_in_changes_between_members_as_percent_of_their_mean_size": 11.4}, "CCSD(T) against ωB97M-V": {"on_each_member's_sign": {"agree": 5, "disagree": 0}, "on_each_pair's_order": {"agree": 10, "disagree": 0}, "mean_difference": 4.4, "mean_absolute_difference_as_percent_of_the_mean_size": 0.8, "mean_absolute_difference_in_changes_between_members_as_percent_of_their_mean_size": 8.7}}}, {"quantity": "the length of the bond that breaks, in Å", "methods_and_checks": ["Relaxed in PBE0-D3(BJ), in the DFT code. On 33 measured gas-phase bond lengths, PBE0-D3(BJ) is off by a mean of 0.009 Å (0.5%), and passes the marks that were set beforehand."], "members": [{"member": "SiH3(OSiMe3) (Z = H)", "PBE0-D3(BJ)": 1.627}, {"member": "SiF3(OSiMe3) (Z = F)", "PBE0-D3(BJ)": 1.58}, {"member": "SiCl3(OSiMe3) (Z = Cl)", "PBE0-D3(BJ)": 1.59}, {"member": "Si(NMe2)3(OSiMe3) (Z = NMe2, dimethylamido)", "PBE0-D3(BJ)": 1.634}, {"member": "Si(OMe)3(OSiMe3) (Z = OMe, methoxo)", "PBE0-D3(BJ)": 1.612}, {"member": "Si(OSiMe3)4 (Z = OSiMe3, trimethylsiloxo)", "PBE0-D3(BJ)": 1.619}]}]}